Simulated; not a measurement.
{"material": "Ag(001) on Al-ended V₂AlC(0001) (211 MAX structure)", "family": "metal films on conducting carbides and nitrides", "design": {"metal": "Ag(001)", "substrate": "V2AlC(0001):Al"}, "interface": "Ag(001) on Al-ended V₂AlC(0001) (211 MAX structure)", "metal_structure": "fcc", "model": "A clean film on a clean face, at 0 K. It is strained to a common cell with at least six of its atoms to a layer, and never to a smaller one or a multiple of that, even where the two lattices match, so it usually meets the face at many different sites. The work of adhesion is the work to part them, or twice the metal's surface energy if that is less. The contact angle follows from it by the Young–Dupré equation.", "method": "r²SCAN+rVV10 with PAW at 450 eV, in the DFT code. The learned potential PET-MAD searched for the face's reconstruction and the film's placing, and DFT relaxed the lowest that it found, with the ceramic's lower half held and the film's outer layers rigid. There is no dipole correction. Each material's crystal and surface energy, and an insulator's band edges, were calculated once beforehand, and aren't among this design's timed runs.", "check_against_measurements": {"summary": "The work of adhesion was compared with published wetting, mostly read at second hand (Samsonov 1980, Xiao 1996, Nicholas 1998, Frage 2002, and others). Nearly all is of liquid drops, whose works were divided by 0.78, the median ratio of the liquids' measured tensions to the calculated surface energies. Only six pairs on these crystals were scored, too few for a verdict. Changes between Ag, Cu, Co and Ni on TiN were 0.89 J/m² off, against 1.68 for predicting none. The one change of substrate was 2.7 J/m² off, against a single doubtful angle for Co on ZrN, so the least change is supported only for a change of metal. On TiN and TiC, Ag, Cu, Co and Sn came out 0.5 to 1.2 J/m² too high. Pairs that reacted in the laboratory or were disputed were left out, though some are allowed here, such as Co on TiC. The angle was not scored, and the height is unchecked. Those six are all on the rock salt structure. Two that were found later, Cu on Mo₂C and Ag on Ti₂SnC, were missed by 0.1 and 0.2 J/m². The second was calculated to wet fully, so its value is just twice silver's surface energy. The other structures are unchecked, as are films of Sb, Bi and compounds.", "properties": {"work of adhesion": {"bar": "missed, with an error in a change of 1.30 J/m² where at most 0.45 was allowed, on 4 independent changes where 8 were needed", "least_change_taken_as_resolved": "1.5 J/m²"}}}, "known_limit": "The work to part is the strained film's, while the metal's surface energy is the unstrained one. The contact angle, the cap on the work of adhesion and any interface energy therefore mix the two, and may be biased where the strain changes the film's area by over 5%, as it does in this cell. The size of that bias wasn't calculated.", "warnings": ["This face's ending names its highest atoms, or an ionic crystal's highest cation, which needn't make up its whole outer plane."], "work_of_adhesion_J_per_m2": 2.51, "work_to_part_J_per_m2": 2.51, "work_to_part_before_sides_relax_J_per_m2": 2.66, "work_to_part_by_PET_MAD_J_per_m2": 1.97, "given_back_as_sides_relax_J_per_m2": {"film": 0.13, "ceramic": 0.02}, "contact_angle_degrees": 20, "metal_surface_energy_J_per_m2": 1.29, "ceramic_surface_energy_mean_of_both_faces_J_per_m2": 2.72, "first_layer_above_highest_ceramic_atom_angstrom": 2.17, "first_layer_to_nearest_ceramic_atom": {"Ag–Al": {"least_angstrom": 2.56, "mean_angstrom": 2.62, "film_atoms": 11, "film_atoms_near_the_least": 11, "near_means_within_angstrom": 0.35}, "Ag–V": {"least_angstrom": 4.32, "mean_angstrom": 4.46, "film_atoms": 11, "film_atoms_near_the_least": 10, "near_means_within_angstrom": 0.35}, "Ag–C": {"least_angstrom": 5.54, "mean_angstrom": 5.61, "film_atoms": 11, "film_atoms_near_the_least": 11, "near_means_within_angstrom": 0.35}}, "in_the_top_angstrom_of_a_cell_of_the_bare_face": "1 Al", "area_angstrom2": 86.2, "film_principal_strains": [-0.0006, -0.0558], "angle_as_laid_between_film_shortest_in_plane_bond_and_face_shortest_repeat_degrees": 13.9, "k_mesh": [3, 3, 1], "crystals": ["V₂AlC is indexed in P63/mmc, with a = 2.880 Å, c = 13.098 Å, as DFT relaxed it. It started from the Materials Project's entry mp-1025497, which PET-MAD relaxed first."], "structure_relaxed_by_PET_MAD": {"cell_angstrom": [[-4.32, 7.482, 0.0], [-7.2, -7.482, 0.0], [0.0, 0.0, 30.663]], "elements": ["Al", "Al", "Al", "Al", "Al", "Al", "Al", "Al", "Al", "Al", "Al", "Al", "V", "V", "V", "V", "V", "V", "V", "V", "V", "V", "V", "V", "C", "C", "C", "C", "C", "C", "C", "C", "C", "C", "C", "C", "V", "V", "V", "V", "V", "V", "V", "V", "V", "V", "V", "V", "Al", "Al", "Al", "Al", "Al", "Al", "Al", "Al", "Al", "Al", "Al", "Al", "V", "V", "V", "V", "V", "V", "V", "V", "V", "V", "V", "V", "C", "C", "C", "C", "C", "C", "C", "C", "C", "C", "C", "C", "V", "V", "V", "V", "V", "V", "V", "V", "V", "V", "V", "V", "Ag", "Ag", "Ag", "Ag", "Ag", "Ag", "Ag", "Ag", "Ag", "Ag", "Ag", "Ag", "Ag", "Ag", "Ag", "Ag", "Ag", "Ag", "Ag", "Ag", "Ag", "Ag", "Ag", "Ag", "Ag", "Ag", "Ag", "Ag", "Ag", "Ag", "Ag", "Ag", "Ag", "Ag", "Ag", "Ag", "Ag", "Ag", "Ag", "Ag", "Ag", "Ag", "Ag", "Ag"], "positions_angstrom": [[-8.61, -1.671, 16.436], [-7.21, 0.893, 16.439], [-5.752, 3.321, 16.406], [-7.212, -4.188, 16.511], [-5.742, -1.606, 16.439], [-4.385, 0.824, 16.378], [-2.89, 3.269, 16.433], [-10.087, 0.81, 16.445], [-4.307, -4.109, 16.512], [-2.855, -1.628, 16.39], [-1.489, 0.776, 16.417], [-4.283, 5.785, 16.393], [-7.205, -0.828, 14.296], [-5.763, 1.668, 14.272], [-4.315, 4.155, 14.271], [-5.761, -3.329, 14.311], [-4.325, -0.831, 14.276], [-2.883, 1.66, 14.28], [-8.636, -3.332, 14.293], [-8.641, 1.67, 14.304], [-7.202, 4.159, 14.293], [-1.439, -0.834, 14.273], [-7.201, -5.823, 14.304], [-10.08, -0.837, 14.283], [-8.643, 0.004, 13.166], [-7.208, 2.497, 13.157], [-5.762, 4.985, 13.151], [-7.201, -2.495, 13.172], [-5.767, -0.0, 13.153], [-4.322, 2.493, 13.146], [-2.876, 4.985, 13.155], [-5.765, -4.989, 13.174], [-4.327, -2.497, 13.163], [-2.882, -0.002, 13.149], [-1.439, 2.491, 13.162], [0.001, 0.001, 13.158], [-8.637, -1.665, 12.032], [-7.209, 0.829, 12.028], [-5.767, 3.324, 12.023], [-7.199, -4.159, 12.037], [-5.767, -1.67, 12.032], [-4.323, 0.827, 12.021], [-2.876, 3.322, 12.025], [-10.08, 0.834, 12.034], [-4.329, -4.159, 12.035], [-2.885, -1.67, 12.025], [-1.437, 0.831, 12.026], [-4.318, 5.818, 12.024], [-7.2, -0.831, 9.853], [-5.76, 1.663, 9.853], [-4.32, 4.157, 9.853], [-5.76, -3.325, 9.853], [-4.32, -0.831, 9.853], [-2.88, 1.663, 9.853], [-8.64, -3.325, 9.853], [-8.64, 1.663, 9.853], [-7.2, 4.157, 9.853], [-1.44, -0.831, 9.853], [-7.2, -5.82, 9.853], [-10.08, -0.831, 9.853], [-8.642, -1.661, 7.694], [-7.202, 0.833, 7.694], [-5.762, 3.327, 7.694], [-7.202, -4.155, 7.694], [-5.762, -1.661, 7.694], [-4.322, 0.833, 7.694], [-2.882, 3.327, 7.694], [-10.082, 0.833, 7.694], [-4.322, -4.155, 7.694], [-2.882, -1.661, 7.694], [-1.442, 0.833, 7.694], [-4.322, 5.821, 7.694], [-8.642, 0.002, 6.545], [-7.202, 2.496, 6.545], [-5.762, 4.99, 6.545], [-7.202, -2.492, 6.545], [-5.762, 0.002, 6.545], [-4.322, 2.496, 6.545], [-2.882, 4.99, 6.545], [-5.762, -4.986, 6.545], [-4.322, -2.492, 6.545], [-2.882, 0.002, 6.545], [-1.442, 2.496, 6.545], [-0.002, 0.002, 6.545], [-7.202, -0.829, 5.5], [-5.762, 1.665, 5.5], [-4.322, 4.159, 5.5], [-5.762, -3.323, 5.5], [-4.322, -0.829, 5.5], [-2.882, 1.665, 5.5], [-8.642, -3.323, 5.5], [-8.642, 1.665, 5.5], [-7.202, 4.159, 5.5], [-1.442, -0.829, 5.5], [-7.202, -5.817, 5.5], [-10.082, -0.829, 5.5], [-12.384, -1.216, 18.755], [-7.793, 5.345, 18.834], [-6.927, 2.654, 18.714], [-9.572, 2.049, 18.76], [-12.255, 1.55, 18.775], [-14.969, 0.727, 18.775], [-10.426, 4.625, 18.74], [-13.126, 4.155, 18.677], [-11.505, -3.945, 18.704], [-10.643, 7.392, 18.715], [-9.53, -0.677, 18.71], [-10.431, -2.343, 20.927], [-13.152, -3.052, 20.937], [-5.327, 1.711, 20.906], [-8.076, 1.001, 20.931], [-10.882, 0.379, 20.982], [-13.664, -0.303, 21.044], [-8.671, 3.71, 20.986], [-11.401, 3.105, 20.991], [-14.127, 2.447, 20.925], [-9.228, 6.455, 20.992], [-11.999, 5.791, 20.888], [-12.007, -1.343, 23.125], [-7.556, 5.46, 23.125], [-7.033, 2.739, 23.125], [-9.782, 2.058, 23.125], [-12.531, 1.378, 23.125], [-15.28, 0.698, 23.125], [-10.306, 4.779, 23.125], [-13.055, 4.099, 23.125], [-11.484, -4.064, 23.125], [-10.829, 7.5, 23.125], [-9.258, -0.662, 23.125], [-10.371, -2.363, 25.163], [-13.12, -3.043, 25.163], [-5.396, 1.718, 25.163], [-8.146, 1.038, 25.163], [-10.895, 0.358, 25.163], [-13.644, -0.322, 25.163], [-8.669, 3.759, 25.163], [-11.418, 3.079, 25.163], [-14.167, 2.399, 25.163], [-9.193, 6.48, 25.163], [-11.942, 5.8, 25.163]]}, "structure_relaxed_by_DFT": {"cell_angstrom": [[-4.32, 7.482, 0.0], [-7.2, -7.482, 0.0], [0.0, 0.0, 30.663]], "elements": ["Al", "Al", "Al", "Al", "Al", "Al", "Al", "Al", "Al", "Al", "Al", "Al", "V", "V", "V", "V", "V", "V", "V", "V", "V", "V", "V", "V", "C", "C", "C", "C", "C", "C", "C", "C", "C", "C", "C", "C", "V", "V", "V", "V", "V", "V", "V", "V", "V", "V", "V", "V", "Al", "Al", "Al", "Al", "Al", "Al", "Al", "Al", "Al", "Al", "Al", "Al", "V", "V", "V", "V", "V", "V", "V", "V", "V", "V", "V", "V", "C", "C", "C", "C", "C", "C", "C", "C", "C", "C", "C", "C", "V", "V", "V", "V", "V", "V", "V", "V", "V", "V", "V", "V", "Ag", "Ag", "Ag", "Ag", "Ag", "Ag", "Ag", "Ag", "Ag", "Ag", "Ag", "Ag", "Ag", "Ag", "Ag", "Ag", "Ag", "Ag", "Ag", "Ag", "Ag", "Ag", "Ag", "Ag", "Ag", "Ag", "Ag", "Ag", "Ag", "Ag", "Ag", "Ag", "Ag", "Ag", "Ag", "Ag", "Ag", "Ag", "Ag", "Ag", "Ag", "Ag", "Ag", "Ag"], "positions_angstrom": [[-8.566, -1.676, 16.397], [-7.234, 0.91, 16.406], [-5.755, 3.329, 16.342], [-7.208, -4.201, 16.443], [-5.722, -1.606, 16.395], [-4.418, 0.817, 16.326], [-2.883, 3.232, 16.387], [-10.111, 0.814, 16.381], [-4.303, -4.086, 16.463], [-2.841, -1.634, 16.33], [-1.492, 0.76, 16.371], [-4.225, 5.755, 16.367], [-7.201, -0.824, 14.263], [-5.766, 1.662, 14.236], [-4.312, 4.147, 14.241], [-5.765, -3.329, 14.277], [-4.322, -0.837, 14.24], [-2.884, 1.647, 14.242], [-8.642, -3.336, 14.265], [-8.645, 1.669, 14.266], [-7.202, 4.154, 14.254], [-1.432, -0.843, 14.236], [-7.207, -5.83, 14.264], [-10.077, -0.84, 14.25], [-8.64, 0.003, 13.139], [-7.208, 2.494, 13.128], [-5.76, 4.979, 13.124], [-7.202, -2.496, 13.15], [-5.764, -0.003, 13.124], [-4.321, 2.487, 13.119], [-2.875, 4.982, 13.13], [-5.768, -4.989, 13.147], [-4.327, -2.501, 13.134], [-2.878, -0.01, 13.12], [-1.441, 2.487, 13.136], [0.005, -0.004, 13.129], [-8.637, -1.665, 12.01], [-7.208, 0.829, 12.002], [-5.765, 3.322, 11.997], [-7.202, -4.158, 12.013], [-5.768, -1.67, 12.007], [-4.322, 0.825, 11.995], [-2.877, 3.321, 12.002], [-10.081, 0.833, 12.009], [-4.33, -4.16, 12.008], [-2.883, -1.672, 11.999], [-1.437, 0.828, 12.001], [-4.316, 5.814, 12.0], [-7.2, -0.831, 9.853], [-5.76, 1.663, 9.853], [-4.32, 4.157, 9.853], [-5.76, -3.325, 9.853], [-4.32, -0.831, 9.853], [-2.88, 1.663, 9.853], [-8.64, -3.325, 9.853], [-8.64, 1.663, 9.853], [-7.2, 4.157, 9.853], [-1.44, -0.831, 9.853], [-7.2, -5.82, 9.853], [-10.08, -0.831, 9.853], [-8.642, -1.661, 7.694], [-7.202, 0.833, 7.694], [-5.762, 3.327, 7.694], [-7.202, -4.155, 7.694], [-5.762, -1.661, 7.694], [-4.322, 0.833, 7.694], [-2.882, 3.327, 7.694], [-10.082, 0.833, 7.694], [-4.322, -4.155, 7.694], [-2.882, -1.661, 7.694], [-1.442, 0.833, 7.694], [-4.322, 5.821, 7.694], [-8.642, 0.002, 6.545], [-7.202, 2.496, 6.545], [-5.762, 4.99, 6.545], [-7.202, -2.492, 6.545], [-5.762, 0.002, 6.545], [-4.322, 2.496, 6.545], [-2.882, 4.99, 6.545], [-5.762, -4.986, 6.545], [-4.322, -2.492, 6.545], [-2.882, 0.002, 6.545], [-1.442, 2.496, 6.545], [-0.002, 0.002, 6.545], [-7.202, -0.829, 5.5], [-5.762, 1.665, 5.5], [-4.322, 4.159, 5.5], [-5.762, -3.323, 5.5], [-4.322, -0.829, 5.5], [-2.882, 1.665, 5.5], [-8.642, -3.323, 5.5], [-8.642, 1.665, 5.5], [-7.202, 4.159, 5.5], [-1.442, -0.829, 5.5], [-7.202, -5.817, 5.5], [-10.082, -0.829, 5.5], [-12.582, -1.149, 18.594], [-7.912, 5.383, 18.735], [-6.851, 2.699, 18.655], [-9.416, 1.979, 18.668], [-12.1, 1.597, 18.652], [-14.874, 0.856, 18.652], [-10.449, 4.532, 18.63], [-13.122, 4.143, 18.589], [-11.498, -3.801, 18.6], [-10.613, 7.375, 18.643], [-9.776, -0.766, 18.563], [-10.44, -2.341, 20.839], [-13.162, -3.022, 20.82], [-5.285, 1.734, 20.791], [-8.039, 0.994, 20.842], [-10.873, 0.38, 20.882], [-13.68, -0.279, 20.94], [-8.663, 3.71, 20.877], [-11.381, 3.108, 20.899], [-14.096, 2.47, 20.813], [-9.243, 6.464, 20.909], [-12.015, 5.79, 20.737], [-12.003, -1.339, 22.994], [-7.552, 5.464, 22.994], [-7.028, 2.743, 22.994], [-9.777, 2.062, 22.994], [-12.526, 1.382, 22.994], [-15.275, 0.702, 22.994], [-10.301, 4.783, 22.994], [-13.05, 4.103, 22.994], [-11.479, -4.06, 22.994], [-10.824, 7.504, 22.994], [-9.254, -0.658, 22.994], [-10.366, -2.359, 25.032], [-13.115, -3.039, 25.032], [-5.392, 1.722, 25.032], [-8.141, 1.042, 25.032], [-10.89, 0.362, 25.032], [-13.639, -0.318, 25.032], [-8.664, 3.763, 25.032], [-11.414, 3.083, 25.032], [-14.163, 2.403, 25.032], [-9.188, 6.484, 25.032], [-11.937, 5.804, 25.032]]}, "run_times": ["search of a film's placings with PET-MAD (140 atoms): 49 s on 16 vCPUs (Intel Xeon).", "r²SCAN+rVV10 relaxation of a slab, 5 runs (44 to 140 atoms): 44 to 758 s each on 16 vCPUs (AMD EPYC, Intel Xeon)."]}